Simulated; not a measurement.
{"material": "amorphous SiO₂/largely crystalline HfO₂ with an oxide layer of 75% Ce and 25% Al", "family": "dipole layers between amorphous silica and largely crystalline hafnia", "design": {"dopant": "Al", "codopant": "Ce", "share": 75}, "added_cations_1e14_per_cm2": {"Al": 1.81, "Ce": 5.44}, "method": "Learned potentials made this structure. NEP89 quenched the two films, and PET-MAD relaxed them, and then, with every mass set to 25 u, melted the middle of the stack at 5000 K, held it at 3200 K for 4.5 ps, cooled it to 1400 K in 9 ps and then to 100 K, and relaxed it. r²SCAN at 500 eV (PAW, Γ point, dipole correction) then relaxed it for up to 12 steps, towards 0.12 eV/Å. Atoms tagged 0 stayed where the potentials put them, and those tagged 2 moved as one body. The undoped stacks' and crystalline oxides' values were calculated beforehand in the DFT code, with the same PAW files. A threshold shift is the vacuum step of a blank, which is the same stack with a layer of HfO₂, less this stack's.", "check_against_measurements": "This method missed its check: for six elements, differences between mean shifts were 0.32 V off, where 0.25 was allowed and predicting no change gives 0.44. That supports a large change's direction, and not its size. The other quantities are unchecked. Measured with Al alone, in other stacks: +40 mV for each 10¹⁴/cm² (Suarez-Segovia et al., IEEE Electron Device Letters), and +0.12 V for 0.56 nm of its oxide (Zheng et al., IEEE Transactions on Electron Devices, 2022). No measured shift was compared for Ce.", "limits": "There is no silicon channel, gate metal or fixed charge, and the layer was put at the interface by hand. The potentials have no explicit long-range electrostatics. PET-MAD's energies favour large dipoles more than r²SCAN's do, so it probably exaggerates differences between layers. The slab's free faces can set its gap. The melt's height is fixed by an assumed volume for each oxide, which the added thickness mostly repeats.", "note": "This is one small glass. Its step scatters from glass to glass by 0.6 to 1.2 V, depending on the layer, so only the mean of many is a prediction. A state's shares are as the DFT code divides it among the atoms, and another division would give other shares.", "zero_of_the_shifts": "The blank only adds HfO₂ to HfO₂, which should shift nothing, yet its vacuum step lies 0.26 ± 0.05 V from that of the stack with no layer, for an unknown cause. So the zero of these shifts is unsure by about that much, and those from the blank were mostly more negative than the measured ones.", "threshold_shift_of_all_cells_V": {"mean": -0.369, "standard_error": 0.062, "cells": 121, "mean_from_the_stack_with_no_layer": -0.102}, "r2SCAN": {"vacuum_step_hafnia_less_silica_eV": -1.646, "slab_gap_eV": 1.556, "highest_filled_state_shares": {"O": 0.9, "Si": 0.01, "Hf": 0.01, "Ce": 0.09, "Al": 0.0}, "lowest_empty_state_shares": {"O": 0.04, "Si": 0.0, "Hf": 0.0, "Ce": 0.95, "Al": 0.0}, "threshold_shift_V": 0.37, "largest_force_left_eV_per_angstrom": 0.1, "dopants": {"Al": {"effective_coordination_number": 4.44, "oxygen_bond_angstrom": 1.796, "share_of_its_oxygens_on_Si": 0.33, "share_of_its_oxygens_on_Hf": 0.67}, "Ce": {"effective_coordination_number": 5.15, "oxygen_bond_angstrom": 2.256, "share_of_its_oxygens_on_Si": 0.2, "share_of_its_oxygens_on_Hf": 0.72}}, "Si_O_Si_bridges": 43, "oxygens_on_one_Si": 10, "O_O_bonds": 0}, "structure_from_the_learned_potentials": {"cell_angstrom": [10.5, 10.5, 29.0], "elements": "O O O O O O Si O Si Si Si O O O O O Si Si Si O O O O O O Si Si Si O O O Si O O O O Si O O O O Si O O O O Si Si O O Si Si O O Si O O O O O Si Si Si Si O O O Si O O O Si O O Hf O O Hf Hf Hf O O O Hf O O O O Hf O O O Hf O O Hf O O O O Hf O Hf O O Hf O O O O O O Hf Hf Hf O Hf Hf O O O Hf Hf O Hf O O O Hf O Hf O O O O O O O O Hf Hf O O Hf O O Ce O O Ce O Al Ce O Al O O Ce Ce O O O O O O O Ce", "tags": "01000110010010111010110110011101111010000110111101110000110000011010101022221112112112212212212122211122122221112211111112221112121121212122221111111111111111111111111", "positions_angstrom": [[2.609, 7.785, 8.145], [4.178, 0.369, 12.929], [5.663, 5.964, 8.362], [4.306, 8.141, 6.196], [8.296, 1.01, 6.033], [7.546, 7.293, 12.276], [9.577, 2.713, 11.654], [8.242, 5.737, 7.357], [5.286, 4.387, 8.295], [9.049, 3.637, 14.574], [10.488, 8.053, 6.31], [6.395, 3.799, 7.286], [5.418, 10.138, 18.127], [2.153, 3.563, 5.576], [5.435, 3.642, 9.7], [1.345, 9.614, 9.355], [2.734, 4.051, 11.297], [8.825, 5.439, 5.87], [1.274, 8.039, 9.018], [3.838, 4.085, 7.633], [4.706, 0.859, 10.274], [10.427, 7.544, 16.727], [0.274, 1.742, 5.866], [6.961, 4.922, 11.405], [3.027, 2.445, 11.739], [6.728, 1.001, 6.363], [0.624, 3.317, 6.111], [4.452, 9.537, 13.974], [7.729, 6.809, 9.666], [9.696, 10.34, 10.472], [6.477, 1.127, 7.991], [5.76, 0.234, 9.173], [1.633, 5.053, 11.998], [7.018, 10.235, 10.077], [5.582, 2.618, 12.073], [6.797, 8.0, 7.38], [0.849, 3.222, 9.227], [1.538, 8.068, 5.792], [9.853, 0.628, 8.061], [2.889, 5.972, 6.121], [6.051, 10.086, 5.939], [0.57, 6.305, 11.654], [1.168, 1.643, 9.414], [4.785, 4.361, 5.216], [3.511, 8.27, 13.63], [2.18, 3.986, 9.776], [4.418, 1.512, 11.741], [0.261, 0.3, 9.358], [9.567, 6.902, 5.572], [10.12, 3.487, 10.285], [8.231, 0.232, 11.068], [7.946, 6.236, 11.179], [9.976, 4.324, 5.541], [4.895, 9.647, 8.261], [7.15, 6.618, 8.174], [6.222, 2.207, 5.379], [0.57, 7.079, 13.079], [1.142, 7.134, 10.358], [7.487, 4.775, 5.107], [0.604, 3.731, 7.665], [3.409, 4.463, 6.099], [5.507, 8.925, 6.942], [6.265, 3.812, 5.666], [5.628, 4.043, 11.263], [8.678, 8.267, 14.685], [0.049, 7.833, 7.962], [9.138, 3.608, 12.933], [2.859, 7.511, 6.561], [9.539, 5.889, 11.311], [9.984, 9.557, 5.961], [8.281, 1.862, 11.154], [9.77, 0.587, 6.454], [8.83, 3.741, 21.879], [1.837, 8.992, 21.886], [7.08, 10.406, 22.364], [3.58, 1.346, 23.893], [7.11, 10.308, 20.118], [1.77, 3.579, 19.707], [0.24, 6.348, 18.403], [5.332, 2.493, 23.467], [5.499, 4.926, 18.251], [3.592, 9.778, 20.18], [3.585, 9.037, 23.844], [1.715, 3.656, 16.205], [7.093, 4.945, 20.222], [1.833, 6.27, 22.076], [7.083, 6.597, 23.888], [6.698, 6.439, 16.579], [7.082, 5.156, 22.362], [1.832, 3.742, 21.881], [0.265, 1.776, 12.245], [5.335, 3.739, 21.88], [3.581, 10.405, 22.367], [1.691, 4.892, 18.035], [8.832, 8.99, 21.882], [5.286, 3.469, 19.684], [0.083, 6.597, 23.89], [5.33, 1.019, 22.078], [7.082, 1.347, 23.888], [7.599, 3.118, 15.092], [8.784, 3.68, 19.667], [1.567, 10.312, 18.273], [8.831, 2.494, 23.464], [3.583, 3.788, 23.838], [7.165, 7.721, 20.216], [1.834, 7.741, 23.468], [1.832, 1.02, 22.078], [0.081, 1.348, 23.891], [3.584, 6.595, 23.889], [3.546, 4.898, 20.086], [0.126, 10.24, 20.311], [0.183, 4.977, 20.175], [0.082, 10.407, 22.366], [3.582, 5.156, 22.362], [3.655, 5.996, 17.966], [3.629, 4.513, 16.438], [7.211, 1.203, 18.23], [7.075, 6.383, 18.658], [9.234, 0.206, 18.364], [1.31, 5.617, 15.428], [2.26, 3.423, 14.194], [5.333, 7.742, 23.464], [1.832, 2.493, 23.466], [0.081, 9.038, 23.842], [5.496, 8.992, 19.814], [5.125, 7.442, 18.617], [8.902, 5.438, 18.377], [8.832, 1.017, 22.076], [1.738, 8.96, 19.759], [5.33, 8.991, 21.879], [10.167, 6.743, 14.858], [8.464, 2.714, 17.954], [5.333, 6.268, 22.074], [3.94, 7.113, 16.281], [7.08, 9.039, 23.838], [3.542, 2.35, 19.572], [7.082, 3.79, 23.84], [1.38, 2.371, 18.002], [0.079, 3.789, 23.837], [0.082, 5.157, 22.363], [8.833, 7.742, 23.467], [8.833, 6.269, 22.076], [2.219, 7.302, 18.745], [8.756, 9.046, 19.732], [10.387, 2.972, 15.266], [0.366, 0.037, 15.016], [3.295, 6.163, 14.415], [10.389, 7.803, 19.702], [2.691, 1.774, 15.945], [9.452, 9.729, 16.243], [7.965, 8.302, 17.96], [7.599, 8.654, 13.302], [1.551, 1.526, 13.902], [4.174, 4.792, 11.582], [0.283, 1.031, 18.912], [5.175, 5.247, 14.313], [8.995, 5.231, 14.936], [6.05, 4.338, 15.959], [3.518, 0.986, 17.667], [8.068, 10.095, 12.508], [7.435, 10.481, 16.424], [6.008, 8.98, 14.023], [10.467, 2.429, 19.99], [5.525, 2.319, 17.735], [4.324, 9.982, 15.553], [7.0, 2.411, 19.956], [5.988, 8.603, 16.427]]}, "structure_after_r2SCAN": {"cell_angstrom": [10.5, 10.5, 29.0], "elements": "O O O O O O Si O Si Si Si O O O O O Si Si Si O O O O O O Si Si Si O O O Si O O O O Si O O O O Si O O O O Si Si O O Si Si O O Si O O O O O Si Si Si Si O O O Si O O O Si O O Hf O O Hf Hf Hf O O O Hf O O O O Hf O O O Hf O O Hf O O O O Hf O Hf O O Hf O O O O O O Hf Hf Hf O Hf Hf O O O Hf Hf O Hf O O O Hf O Hf O O O O O O O O Hf Hf O O Hf O O Ce O O Ce O Al Ce O Al O O Ce Ce O O O O O O O Ce", "tags": "01000110010010111010110110011101111010000110111101110000110000011010101022221112112112212212212122211122122221112211111112221112121121212122221111111111111111111111111", "positions_angstrom": [[2.609, 7.785, 8.145], [4.024, 0.61, 12.75], [5.663, 5.964, 8.362], [4.306, 8.141, 6.196], [8.296, 1.01, 6.033], [7.494, 7.539, 12.186], [9.52, 2.896, 11.565], [8.242, 5.737, 7.357], [5.286, 4.387, 8.295], [8.969, 3.963, 14.437], [10.488, 8.053, 6.31], [6.395, 3.799, 7.286], [5.343, 10.733, 17.847], [2.153, 3.563, 5.576], [5.444, 3.706, 9.723], [1.35, 9.709, 9.296], [2.682, 4.287, 11.238], [8.825, 5.439, 5.87], [1.276, 8.131, 8.976], [3.838, 4.085, 7.633], [4.677, 1.017, 10.178], [10.341, 8.032, 16.484], [0.274, 1.742, 5.866], [6.9, 5.114, 11.43], [2.978, 2.676, 11.633], [6.728, 1.001, 6.363], [0.624, 3.317, 6.111], [4.301, 9.787, 13.736], [7.734, 6.891, 9.639], [9.673, 10.415, 10.471], [6.477, 1.127, 7.991], [5.731, 0.269, 9.154], [1.591, 5.291, 11.948], [6.97, 10.303, 10.1], [5.512, 2.799, 12.064], [6.797, 8.0, 7.38], [0.822, 3.327, 9.229], [1.538, 8.068, 5.792], [9.853, 0.628, 8.061], [2.889, 5.972, 6.121], [6.051, 10.086, 5.939], [0.511, 6.516, 11.611], [1.115, 1.748, 9.474], [4.785, 4.361, 5.216], [3.377, 8.538, 13.334], [2.123, 4.169, 9.73], [4.356, 1.734, 11.601], [0.252, 0.38, 9.366], [9.567, 6.902, 5.572], [10.081, 3.687, 10.228], [8.208, 0.396, 11.004], [7.903, 6.403, 11.171], [9.976, 4.324, 5.541], [4.895, 9.647, 8.261], [7.15, 6.618, 8.174], [6.222, 2.207, 5.379], [0.519, 7.403, 12.965], [1.121, 7.28, 10.328], [7.487, 4.775, 5.107], [0.604, 3.731, 7.665], [3.409, 4.463, 6.099], [5.507, 8.925, 6.942], [6.265, 3.812, 5.666], [5.585, 4.224, 11.254], [8.547, 8.626, 14.561], [0.049, 7.833, 7.962], [9.03, 3.798, 12.813], [2.859, 7.511, 6.561], [9.487, 6.054, 11.345], [9.984, 9.557, 5.961], [8.267, 2.025, 10.987], [9.77, 0.587, 6.454], [8.744, 4.43, 21.597], [1.752, 9.681, 21.604], [6.995, 11.094, 22.082], [3.495, 2.035, 23.611], [7.024, 10.955, 19.816], [1.688, 4.204, 19.473], [0.177, 6.94, 18.189], [5.246, 3.182, 23.185], [5.443, 5.537, 18.0], [3.508, 10.441, 19.853], [3.5, 9.726, 23.562], [1.645, 4.119, 16.0], [6.996, 5.586, 19.96], [1.748, 6.959, 21.794], [6.998, 7.285, 23.606], [6.635, 7.025, 16.331], [6.996, 5.844, 22.08], [1.747, 4.431, 21.599], [0.22, 2.002, 12.182], [5.25, 4.428, 21.598], [3.496, 11.094, 22.085], [1.595, 5.462, 17.796], [8.746, 9.678, 21.6], [5.235, 4.102, 19.445], [-0.002, 7.285, 23.608], [5.245, 1.707, 21.796], [6.997, 2.036, 23.606], [7.513, 3.467, 14.971], [8.686, 4.297, 19.396], [1.465, 10.887, 18.007], [8.746, 3.182, 23.182], [3.498, 4.476, 23.556], [7.082, 8.366, 19.958], [1.749, 8.43, 23.186], [1.747, 1.708, 21.796], [-0.004, 2.036, 23.609], [3.498, 7.283, 23.607], [3.468, 5.547, 19.806], [0.04, 10.893, 20.034], [0.111, 5.623, 19.923], [-0.003, 11.095, 22.084], [3.497, 5.844, 22.08], [3.568, 6.553, 17.719], [3.554, 4.981, 16.264], [7.139, 1.8, 17.933], [7.009, 7.005, 18.411], [9.158, 0.831, 18.066], [1.204, 6.035, 15.227], [2.254, 3.851, 14.027], [5.248, 8.431, 23.182], [1.747, 3.181, 23.184], [-0.004, 9.727, 23.56], [5.416, 9.613, 19.538], [5.037, 8.056, 18.342], [8.816, 6.046, 18.131], [8.747, 1.706, 21.794], [1.647, 9.565, 19.491], [5.245, 9.679, 21.597], [10.034, 7.125, 14.689], [8.342, 3.356, 17.666], [5.248, 6.956, 21.792], [3.843, 7.557, 15.995], [6.994, 9.727, 23.556], [3.476, 2.992, 19.373], [6.997, 4.478, 23.558], [1.346, 2.923, 17.807], [-0.006, 4.478, 23.555], [-0.004, 5.846, 22.081], [8.747, 8.431, 23.185], [8.748, 6.958, 21.794], [2.143, 7.896, 18.497], [8.68, 9.692, 19.469], [10.334, 3.368, 15.134], [0.364, 0.437, 14.847], [3.187, 6.483, 14.184], [10.306, 8.451, 19.424], [2.659, 2.224, 15.798], [9.339, 10.202, 15.996], [7.907, 8.902, 17.714], [7.486, 8.924, 13.167], [1.611, 1.857, 13.765], [4.133, 5.006, 11.488], [0.201, 1.64, 18.638], [5.117, 5.59, 14.112], [8.89, 5.577, 14.73], [6.036, 4.836, 15.778], [3.456, 1.552, 17.57], [8.024, 10.396, 12.497], [7.334, 11.023, 16.162], [5.863, 9.256, 13.795], [10.358, 3.063, 19.699], [5.443, 2.919, 17.51], [4.152, 10.296, 15.279], [6.944, 3.04, 19.698], [5.868, 9.122, 16.181]]}, "run_times": ["melt and quench of 2 cells with the learned potential PET-MAD, 64 runs (167 atoms): 2,063 to 5,557 s each on 4 vCPUs (AMD EPYC, Intel Xeon).", "r²SCAN relaxation, 128 runs (167 atoms): 404 to 10,695 s each on 16 vCPUs (AMD EPYC, Intel Xeon).", "HSE06 single point, 3 runs (167 atoms): 471 to 1,102 s each on 16 vCPUs (AMD EPYC, Intel Xeon)."]}